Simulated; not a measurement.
{"formula": "BaAg2ZnF8", "space_group": "P-1", "property": "altermagnetism and spin splitting", "method": {"name": "r²SCAN", "program": "dft", "known_error": "Its classing of a given order agreed with a second analysis for all 137 antiferromagnets in our tests, so it is as sure as the calculated order and structure."}, "notes": ["These values belong to the calculated collinear order, which may well not be the real one, and another order would have others.", "In the calculated order, spins are opposed in all of the Ag–Ag pairs at 3.35 Å and in none at 4.39 Å. The real crystal's pattern can be another.", "The remaining notes are on the crystal's structure and ground state.", "r²SCAN can choose the wrong magnetic order, or give one to a crystal that really has none."], "caution": "The crystal's structure or ground state is in some doubt; see the notes after the results.", "structure": {"cell": {"a": 4.574, "b": 5.212, "c": 7.721, "alpha": 84.26, "beta": 91.31, "gamma": 87.13}, "sites": [["Ag", "2i", 0.4709, 0.4885, 0.2841], ["Ba", "1a", 0, 0, 0], ["Zn", "1b", 0, 0, 0.5], ["F", "2i", 0.1296, 0.7657, 0.3152], ["F", "2i", 0.1587, 0.7692, 0.7221], ["F", "2i", 0.3369, 0.2309, 0.4859], ["F", "2i", 0.4532, 0.2685, 0.9402]], "relaxed_in": "r²SCAN", "starting_structure": "a calculated one from the Alexandria database"}, "values": {"is_altermagnet": false, "largest_spin_moment_within_a_sphere_μB": 0.55}, "ground_state": {"method": "r²SCAN", "program": "dft", "energy_above_hull_meV_per_atom": 62, "magnetic_order": "antiferromagnetic"}, "notes_on_the_results": {"notes": ["It isn't an altermagnet, since a translation takes one spin's atoms to the other's, which makes the two spins' bands the same at every k-point. None of the orders that were searched is one.", "The remaining notes are on the crystal's structure and ground state.", "Without a U, the gap in r²SCAN of a compound with moments on an open d shell can be several times too narrow."]}}